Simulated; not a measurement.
{"formula": "Ba4CaCu2Fe4F28", "space_group": "C2", "property": "Bader charges", "method": {"name": "r²SCAN+U (U = 3 eV on Cu and 2.5 eV on Fe), with Bader's analysis of the density", "program": "our DFT code", "known_error": "In our tests on over 100 crystals, our DFT code's and VASP's mean charges of an element differed by 0.01 e in the median, and by about 0.3 e at most, in perchlorates, where our DFT code's match a calculation with all the electrons."}, "notes": ["Sites are numbered by element in the order of the structure's list, and are given only where an element's atoms differ by 0.05 e or more.", "A Bader charge is not an oxidation state: in a salt it's usually smaller, and in an alloy it also counts how the atoms share the space.", "Our own script averages the atoms' charges, and gives any maximum of the density on a bond between two like atoms of a non-metal or metalloid to those atoms.", "The remaining notes are on the crystal's structure and ground state.", "In our tests on five chlorides and bromides, the gap in r²SCAN with a U was up to 1.5 eV too narrow. We have tested no fluoride, whose gap may be several eV too narrow.", "r²SCAN+U can choose the wrong magnetic order, or give one to a crystal that really has none."], "caution": "The crystal's structure or ground state is in some doubt; see the notes after the results.", "structure": {"cell": {"a": 13.789, "b": 5.351, "c": 14.746, "beta": 91.49}, "sites": [["Ba", "4c", 0.1959, 0, 0.3792], ["Ba", "4c", 0.1925, 0.0854, 0.861], ["Ca", "2a", 0, 0.6152, 0], ["Cu", "4c", -0.0061, 0.5295, 0.7489], ["Fe", "4c", 0.1114, 0.0194, 0.6205], ["Fe", "4c", 0.1188, 0.0518, 0.1217], ["F", "4c", 0.0177, 0.0657, 0.4072], ["F", "4c", 0.0126, 0.9722, 0.9089], ["F", "4c", 0.0493, 0.4813, 0.8628], ["F", "4c", 0.0647, 0.5721, 0.3577], ["F", "4c", 0.069, 0.8122, 0.7317], ["F", "4c", 0.0847, 0.247, 0.229], ["F", "4c", 0.1242, 0.3322, 0.0412], ["F", "4c", 0.147, 0.7473, 0.5493], ["F", "4c", 0.1071, 0.3127, 0.7088], ["F", "4c", 0.1218, 0.7509, 0.1988], ["F", "4c", 0.1585, 0.8297, 0.0245], ["F", "4c", 0.1714, 0.2308, 0.5357], ["F", "4c", 0.2362, 0.9828, 0.6878], ["F", "4c", 0.251, 0.0926, 0.1594]], "relaxed_in": "r²SCAN+U (U = 3 eV on Cu and 2.5 eV on Fe)", "starting_structure": "a calculated one from the Materials Project"}, "values": {"mean_charges_e": {"Ba": 1.77, "Ca": 1.71, "Cu": 1.68, "Fe": 2.13, "F": -0.74}, "charges_of_unlike_sites_e": {"F1": -0.73, "F2": -0.78, "F3": -0.71, "F4": -0.58, "F5": -0.68, "F6": -0.7, "F7": -0.78, "F8": -0.75, "F9": -0.76, "F10": -0.77, "F11": -0.79, "F12": -0.76, "F13": -0.79, "F14": -0.77}, "mean_basin_volumes_Å3": {"Ba": 23.8, "Ca": 11.3, "Cu": 7.4, "Fe": 7.2, "F": 13.9}}, "ground_state": {"method": "r²SCAN+U", "program": "our DFT code", "energy_above_hull_meV_per_atom": 48, "magnetic_order": "ferromagnetic", "kind_of_order_is_decided_in_this_method": false}, "notes_on_the_results": {"notes": ["The remaining notes are on the crystal's structure and ground state.", "The crystal's relaxation moved far from the starting structure.", "The magnetic order is undecided, since the lowest states are too close to rank with confidence.", "The gap depends on the order: in r²SCAN+U and on the same k-points, another state, with opposed spins and no net moment, has a gap that is 0.05 eV wider."]}, "run_times": {"this_property": ["Our DFT code, r²SCAN+U single point with Bader charges (39 atoms, 96 k-points, spin-polarised): 5.0 min on 16 vCPUs (AMD EPYC)."]}}